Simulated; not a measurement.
{"formula": "Au2MnGe", "space_group": "Pmma", "property": "relaxed structure and formation energy", "method": {"name": "r²SCAN", "program": "our DFT code", "known_error": "On magnetic metals in our tests, it missed measured formation enthalpies by 0.08 eV per atom and volumes by 2% on average. Its competing phases and elements may have used any of our builds. Put on one zero, their energies agreed within 0.13 meV per atom in nine of ten, but about one magnetic run in fifty ended in another state."}, "notes": ["A learned potential took the relaxation's first steps, and DFT finished it. No distortion of lower symmetry was looked for, except any that an order of spins or orbitals brings, so the crystal may be unstable against one.", "The values with spin–orbit coupling rest on a further run, with no atom moved and the spins started along c. All the others leave it out. In our tests on six compounds, our DFT code and VASP differed by 0.01 eV per atom on average in the coupling's effect on the formation energy.", "The hull is built from a list of measured and predicted phases of these elements, in the same method. Most of those were relaxed by a learned potential and then loosely by DFT, which in a few left the potential's cell as it was.", "In our tests the cohesive energies of 22 transition metals missed by 0.4 eV per atom on average, and a compound carries its elements' errors in proportion.", "The states at the Fermi level are averaged over about 0.1 eV.", "The formation energy is relative to fcc Au, antiferromagnetic δ-Mn (lower in r²SCAN than its usual form) and diamond Ge.", "Our list of phases has no other structure of this formula, so none was compared.", "r²SCAN can give a metal moments that are too large, or that the real one lacks, and can choose the wrong order."], "caution": "Some of these results are doubtful; see the notes after them.", "values": {"formation_energy_eV_per_atom": -0.112, "energy_above_hull_meV_per_atom": 113, "cohesive_energy_eV_per_atom": 3.6, "band_gap_eV": 0.0, "states_at_fermi_level_per_eV_per_atom": 0.35, "unenhanced_sommerfeld_coefficient_mJ_per_K2_per_mol_of_atoms": 0.82, "density_g_per_cm3": 12.21, "volume_Å3_per_atom": 17.73, "magnetic_order": "antiferromagnetic", "kind_of_order_is_decided_in_this_method": false, "net_moment_μB_per_formula_unit": 0.0, "formation_energy_with_spin_orbit_eV_per_atom": -0.124, "band_gap_with_spin_orbit_eV": 0.0, "states_at_fermi_level_with_spin_orbit_per_eV_per_atom": 0.34, "dimensions_of_bonding": 3, "is_polar": false, "nearest_neighbours_Å": {"Au–Ge": 2.63, "Mn–Ge": 2.72}, "neighbours": {"Au": "2 Ge at 2.63 and 2.64 Å, 4 Au (1 at 2.80, 1 at 2.87 and 2 at 3.06 Å) and 4 Mn (2 at 2.82 and 2 at 2.84 Å)", "Mn": "2 Ge at 2.72 Å, 8 Au (4 at 2.82 and 4 at 2.84 Å) and 2 Mn at 3.06 Å", "Ge": "4 Au (2 at 2.63 and 2 at 2.64 Å), 2 Mn at 2.72 Å and 2 Ge at 3.06 Å"}, "lowest_mixture_of_other_formulas": [{"formula": "MnAu2", "space_group": "I4/mmm", "share_of_atoms": 0.75, "formation_energy_eV_per_atom": -0.299, "structure_is_from": "the Materials Project"}, {"formula": "Ge", "share_of_atoms": 0.25}], "energy_above_that_mixture_meV_per_atom": 113}, "structure": {"cell": {"a": 7.244, "b": 3.059, "c": 6.403}, "sites": [["Au", "4i", 0.0565, 0, 0.2152], ["Mn", "2f", 0.25, 0.5, 0.9128], ["Ge", "2e", 0.25, 0, 0.5624]], "relaxed_in": "r²SCAN", "before_relaxation": {"source": "a calculated one from the Alexandria database", "space_group": "Pmma", "cell": {"a": 7.429, "b": 2.964, "c": 6.456}, "sites": [["Au", "4i", 0.0589, 0, 0.2121], ["Mn", "2f", 0.25, 0.5, 0.9003], ["Ge", "2e", 0.25, 0, 0.5619]]}}, "notes_on_the_results": {"notes": ["The magnetic order is undecided, since the lowest states are too close to rank with confidence."]}, "run_times": {"relaxation_and_ground_state": ["The learned potential PET-OMat, first guess at the structure, which DFT may not use (8 atoms): 12 s on 4 vCPUs (Intel Xeon).", "Our DFT code, r²SCAN single point, 6 runs (8 atoms, spin-polarised): from 13 s (72 k-points) to 41 s (384 k-points, light settings) on 4 vCPUs (Intel Xeon), summing to 3.3 min.", "Our DFT code, r²SCAN single point, 16 runs (spin-polarised): from 8 s to 29 s (both of those: 16 atoms, 160 k-points, light settings) on 16 vCPUs, summing to 4.5 min.", "Our DFT code, r²SCAN relaxation, 4 runs (spin-polarised): from 17 s (8 atoms, 624 k-points, 4 steps) to 25 s (16 atoms, 144 k-points, 5 steps) on 16 vCPUs, summing to 90 s.", "Our DFT code, r²SCAN single point with band energies (16 atoms, 312 k-points, bands at 167 k-points, spin-polarised): 46 s on 16 vCPUs (AMD EPYC).", "Our DFT code, r²SCAN single point with density of states (16 atoms, 72 k-points, 576-point k-mesh for the density of states, spin-polarised): 55 s on 16 vCPUs (Intel Xeon).", "Our DFT code, r²SCAN+SOC single point with density of states (16 atoms, 72 k-points, 576-point k-mesh for the density of states): 83 s on 16 vCPUs (AMD EPYC).", "Together these used 2.6 vCPU-hours."]}}